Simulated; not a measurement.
{"formula": "SrRuF6", "space_group": "P-1", "property": "electric field gradients and quadrupole couplings", "method": {"name": "r²SCAN", "program": "dft", "known_error": "In our tests on 74 crystals, none a known magnet or with a U, 83 quadrupole couplings lay typically 10% from the measured ones, but small ones can be far off, and in four salts with nearly degenerate d orbitals Fe's Mössbauer splittings were mostly 1.6 to 3 times too large."}, "notes": ["The gradients are for atoms at rest. Vzz is the tensor's principal value of largest size. A coupling is the size of eQVzz/h, for the isotope's tabulated quadrupole moment Q (Stone, IAEA, INDC(NDS)-0833, 2021). A site's number counts its element's sites in the structure's order.", "The gradients are those of the magnetic state, whose order, uneven filling of the orbitals or slight distortion can give a site a gradient or an asymmetry that the structure's symmetry forbids. Where it makes a site's atoms differ, the largest is given. An NQR line leaves out the hyperfine field of that order, which would split it.", "The remaining notes are on the crystal's structure and ground state.", "r²SCAN can choose the wrong magnetic order, or give one to a crystal that really has none."], "caution": "The crystal's structure or ground state is in some doubt; see the notes after the results.", "structure": {"cell": {"a": 4.637, "b": 4.672, "c": 4.894, "alpha": 97.51, "beta": 97.85, "gamma": 98.33}, "sites": [["Sr", "1a", 0, 0, 0], ["Ru", "1h", 0.5, 0.5, 0.5], ["F", "2i", 0.1634, 0.2628, 0.573], ["F", "2i", 0.2541, 0.5612, 0.1649], ["F", "2i", 0.4369, 0.8401, 0.7456]], "relaxed_in": "r²SCAN", "starting_structure": "a calculated one from the Open Quantum Materials Database"}, "values": {"sites": {"Sr": {"Vzz_1e21_V_per_m2": 3.44, "asymmetry": 0.41, "isotope": "87Sr", "quadrupole_coupling_size_MHz": 25.4, "highest_NQR_line_MHz": 4.17}, "Ru": {"Vzz_1e21_V_per_m2": 22.3, "asymmetry": 0.05, "Vzz_axis": "at 17° to its shortest bond (to F)", "isotope": "101Ru", "quadrupole_coupling_size_MHz": 248, "highest_NQR_line_MHz": 74.3}, "F1": {"Vzz_1e21_V_per_m2": 12.0, "asymmetry": 0.24}, "F2": {"Vzz_1e21_V_per_m2": 13.4, "asymmetry": 0.31}, "F3": {"Vzz_1e21_V_per_m2": 13.6, "asymmetry": 0.51}}}, "ground_state": {"method": "r²SCAN", "program": "dft", "energy_above_hull_meV_per_atom": 0, "magnetic_order": "ferromagnetic", "kind_of_order_is_decided_in_this_method": false}, "notes_on_the_results": {"notes": ["By Löwdin's projections, Ru's d orbitals hold 5.87 electrons, and dxy + dx²−y² − (dxz + dyz)/2 − dz² is +0.69, with z along the axis of Vzz. These counts move charge from anions to cations, so they compare only between sites with like neighbours, and to about 0.03 electron. A positive imbalance makes Vzz more positive, but uneven p orbitals, which aren't counted, often outweigh it.", "The remaining notes are on the crystal's structure and ground state.", "The crystal's relaxation began in space group R-3 with 8 atoms in the primitive cell, and didn't keep that symmetry.", "The magnetic order is undecided, since the lowest states are too close to rank with confidence.", "Without a U, the gap in r²SCAN of a compound with moments on an open d shell can be several times too narrow.", "The ground state leaves out spin–orbit coupling, which is strong on Ru, and can change or remove the moments, and with them the order and any gap."]}, "run_times": {"this_property": ["r²SCAN single point with electric field gradients (8 atoms, 420 k-points, spin-polarised): 28 s on 16 vCPUs (AMD EPYC).", "r²SCAN single point (8 atoms, 420 k-points, spin-polarised): 32 s on 16 vCPUs (AMD EPYC).", "Together these used 16 vCPU-minutes."]}}